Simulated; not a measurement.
{"material": "VSn₂ on AlN(0001)", "family": "contacts to nitride semiconductors", "design": {"semiconductor": "AlN", "face": "(0001)", "contact": "VSn2"}, "name": "VSn₂ on AlN(0001)", "semiconductor": "AlN", "semiconductor_face": "(0001)", "contact": "VSn2", "contact_structure": "relaxed from COD 1528218", "contact_space_group": "Fddd", "spin": "none, so any magnetic order is left out", "terminating_element": null, "segregated_element": null, "method": "Periodic cells of alternating semiconductor and contact, each with two interfaces and its own orientation of the contact, which takes the strain. The learned potential PET-MAD chose each cell's endings and arrangement. Our DFT code then relaxed all but the semiconductor's middle in r²SCAN (PAW, 480 eV). A barrier joins r²SCAN's Fermi level to the bulk's HSE06 band edges through the electrostatic potential in that middle, with spin–orbit coupling in the valence edge. It is the named face's, and the interface energy is the mean of that face's and the opposite one's. The interface energy is against the bulk semiconductor and the strained contact, whose strain energy is the learned potential's, at the chemical potentials given, which are in the middle of any range that is left free, and against the pure element for any added atoms. That with no reservoir has each cell at the potentials that favour it least, of those that the two crystals allow. A relaxation has settled once its forces are under 0.12 eV/Å and the next step promises under 0.03 eV, or once they are under 0.35 eV/Å and two steps have gained under 0.03 eV.", "check_against_measurements": {"summary": "This method failed its comparison with measurements on such contacts. Against published electron barriers of 13 contacts on GaN and AlN, it was 1.16 eV off (root mean square), though studies of n-type and p-type layers differ by more than that among themselves. Within one study, the difference between two contacts was 1.00 eV off, which is worse than the 0.42 eV of predicting none. AlGaN₂, BN, most compounds and interface energies are unchecked. That comparison came before the search was made to favour stoichiometric faces, and a rerun of most of its cases was still worse than predicting none. The calculated gaps of GaN and AlN are 3.15 and 5.61 eV, against a measured 3.43 (Liu et al., MRS Proceedings) and 6.02 (Physical Review B 82, 075208, 2010). So these values are this method's, and aren't known to be a real contact's.", "properties": {}}, "notes": ["with one cell, the barrier is that of the arrangement found, and another search could give a different one", "on this polar face the barrier is rough, as the potential's slope in the semiconductor's middle is followed in a straight line to the face", "every interface is clean and at 0 K; the search lets the outer 3 to 4 Å of each crystal mix, which for a reactive metal can take up most or all of the contact, as that may be only 11 Å thick", "the search is short and can miss the lowest arrangement, and the barriers have no image lowering or band bending", "the k-mesh is shifted to leave out the zone's centre, so states at a band's very edge aren't sampled; a negative barrier means that the Fermi level lies in the band, and its size is rough", "VASP supplied the band edges' small steps from the k-mesh to the true extrema, and the spin–orbit shift", "in choosing the cells, any more or less N than a stoichiometric face has was priced at whichever end of the semiconductor's range of chemical potentials favours it least", "the search could add or remove outer atoms, so the element that meets the contact needn't be the one that usually ends this face"], "electron_barrier_eV": 0.91, "hole_barrier_eV": 4.7, "hse06_band_gap_eV": 5.61, "interface_energy_J_per_m2": 1.82, "interface_energy_with_no_reservoir_J_per_m2": 1.87, "values_are": "means over the cells", "cells_without_a_result": 0, "barrier_standard_error_eV": 0.27, "barrier_standard_error_is": "from the 0.27 eV by which such a contact's cells usually scatter", "chemical_potentials_against_the_elements_eV": {"Al": -1.63, "N": -1.63, "V": -0.15, "Sn": -0.08}, "cells": [{"contact_face": "(001)", "contact_strains_percent": [-1.0, -2.3], "area_angstrom2": 25.1, "formula": "Al27N27Sn18V8", "electron_barrier_eV": 0.91, "hole_barrier_eV": 4.7, "interface_energy_J_per_m2": 1.82, "rough_electron_barrier_at_the_opposite_face_eV": 3.95, "k_mesh": [6, 6, 1], "largest_force_eV_per_angstrom": 0.123, "relaxation_settled": true, "thickest_mixed_layer_angstrom": 0.0, "contact_atoms": 26, "contact_atoms_over_3.6_angstrom_from_the_semiconductors": 22, "structure_from_the_learned_potential": {"lattice_angstrom": [[0.0, 5.38, 0.0], [-4.659, -2.69, 0.0], [-1.495, -0.868, 44.078]], "species": ["Sn", "V", "V", "Sn", "Sn", "Sn", "N", "N", "N", "Al", "Al", "Al", "N", "N", "N", "Al", "Al", "Al", "N", "N", "N", "Al", "Al", "Al", "N", "N", "N", "Al", "Al", "Al", "N", "N", "N", "Al", "Al", "Al", "N", "N", "N", "Al", "Al", "Al", "N", "N", "N", "Al", "Al", "Al", "N", "N", "N", "Al", "Al", "Al", "N", "N", "N", "Al", "Al", "Al", "Sn", "Sn", "Sn", "V", "V", "Sn", "Sn", "Sn", "Sn", "V", "V", "Sn", "Sn", "Sn", "Sn", "V", "V", "Sn", "Sn", "Sn"], "cartesian_positions_angstrom": [[-2.333, 1.34, -15.51], [-4.643, -0.029, -14.59], [-2.368, -1.344, -14.556], [-0.017, 5.356, -13.983], [-1.618, 2.585, -12.35], [-3.052, 0.098, -12.34], [-1.55, 2.694, -10.241], [-3.113, -0.011, -10.234], [0.0, -0.005, -10.203], [-0.002, 1.736, -9.661], [-1.507, 4.506, -9.66], [-3.152, 1.817, -9.654], [-4.66, -0.883, -7.76], [-1.567, 4.474, -7.76], [-3.093, 1.785, -7.758], [-4.66, -2.691, -7.195], [-3.107, -0.002, -7.162], [-1.553, 2.689, -7.161], [-3.106, -0.002, -5.265], [0.0, -0.001, -5.284], [-1.553, 2.689, -5.264], [-0.001, 1.789, -4.683], [-1.551, 4.484, -4.683], [-3.109, 1.793, -4.683], [0.0, 1.793, -2.781], [-1.553, 4.483, -2.781], [-3.106, 1.793, -2.781], [-3.106, 0.0, -2.193], [0.0, 0.0, -2.193], [-1.553, 2.69, -2.193], [-3.106, 0.0, -0.294], [0.0, 0.0, -0.294], [-1.553, 2.69, -0.294], [0.0, 1.793, 0.294], [-1.553, 4.483, 0.294], [-3.106, 1.793, 0.294], [0.0, 1.793, 2.193], [-1.553, 4.483, 2.193], [-3.106, 1.793, 2.193], [-3.106, 0.0, 2.781], [0.0, 0.0, 2.781], [-1.553, 2.69, 2.781], [-3.097, -0.005, 4.708], [-0.008, -0.005, 4.707], [-1.553, 2.7, 4.708], [0.0, 1.793, 5.232], [-1.552, 4.484, 5.273], [-3.106, 1.794, 5.232], [-4.658, -0.896, 7.146], [-3.106, 1.794, 7.146], [-1.55, -0.895, 7.292], [-1.552, 2.634, 7.707], [-3.154, 0.028, 7.708], [-4.609, 2.72, 7.714], [-3.134, 0.014, 9.642], [-1.554, 2.659, 9.642], [-4.63, -2.672, 9.656], [-1.552, -0.896, 9.751], [-3.102, 1.788, 10.306], [-0.004, 1.802, 10.308], [-3.083, 1.841, 13.001], [-4.601, -0.908, 13.006], [-1.5, 4.488, 14.696], [-3.819, 0.469, 15.301], [-1.526, 1.793, 15.334], [-3.838, 3.156, 16.219], [-2.292, 0.467, 17.711], [-0.715, 3.138, 17.705], [-3.834, 3.146, 19.254], [-1.508, 4.494, 20.02], [-3.834, 0.458, 20.097], [-1.503, 1.804, 20.85], [-4.624, 1.802, 22.407], [-3.044, -0.886, 22.407], [-1.505, 1.802, 23.963], [-3.837, 3.147, 24.721], [-1.508, 4.49, 24.793], [-3.834, 0.458, 25.558], [-2.296, 3.138, 27.111], [-0.719, 0.466, 27.1]]}, "structure_relaxed_in_r2scan": {"lattice_angstrom": [[0.0, 5.38, 0.0], [-4.659, -2.69, 0.0], [-1.457, -0.859, 44.1]], "species": ["Sn", "V", "V", "Sn", "Sn", "Sn", "N", "N", "N", "Al", "Al", "Al", "N", "N", "N", "Al", "Al", "Al", "N", "N", "N", "Al", "Al", "Al", "N", "N", "N", "Al", "Al", "Al", "N", "N", "N", "Al", "Al", "Al", "N", "N", "N", "Al", "Al", "Al", "N", "N", "N", "Al", "Al", "Al", "N", "N", "N", "Al", "Al", "Al", "N", "N", "N", "Al", "Al", "Al", "Sn", "Sn", "Sn", "V", "V", "Sn", "Sn", "Sn", "Sn", "V", "V", "Sn", "Sn", "Sn", "Sn", "V", "V", "Sn", "Sn", "Sn"], "cartesian_positions_angstrom": [[-2.336, 1.345, -15.489], [-4.679, 0.01, -14.59], [-2.316, -1.352, -14.556], [-0.001, 5.385, -13.887], [-1.633, 2.568, -12.336], [-3.038, 0.127, -12.34], [-1.545, 2.704, -10.213], [-3.113, -0.014, -10.214], [0.002, 0.0, -10.182], [0.0, 1.745, -9.653], [-1.51, 4.508, -9.653], [-3.146, 1.816, -9.652], [-4.66, -0.882, -7.741], [-1.563, 4.479, -7.74], [-3.093, 1.785, -7.744], [-4.658, -2.689, -7.193], [-3.106, -0.001, -7.162], [-1.553, 2.691, -7.162], [-3.106, 0.001, -5.255], [-0.001, -0.0, -5.271], [-1.552, 2.69, -5.256], [0.001, 1.791, -4.691], [-1.551, 4.484, -4.69], [-3.108, 1.796, -4.69], [0.0, 1.793, -2.781], [-1.553, 4.483, -2.781], [-3.106, 1.793, -2.781], [-3.106, 0.0, -2.193], [0.0, 0.0, -2.193], [-1.553, 2.69, -2.193], [-3.106, 0.0, -0.294], [0.0, 0.0, -0.294], [-1.553, 2.69, -0.294], [0.0, 1.793, 0.294], [-1.553, 4.483, 0.294], [-3.106, 1.793, 0.294], [0.0, 1.793, 2.193], [-1.553, 4.483, 2.193], [-3.106, 1.793, 2.193], [-3.106, 0.0, 2.781], [0.0, 0.0, 2.781], [-1.553, 2.69, 2.781], [-3.104, -0.003, 4.695], [-0.005, -0.002, 4.691], [-1.555, 2.692, 4.694], [-0.002, 1.791, 5.254], [-1.553, 4.482, 5.274], [-3.11, 1.793, 5.254], [-4.664, -0.901, 7.16], [-3.112, 1.792, 7.16], [-1.552, -0.896, 7.201], [-1.558, 2.669, 7.738], [-3.127, 0.007, 7.736], [-4.643, 2.699, 7.755], [-3.12, -0.004, 9.647], [-1.565, 2.679, 9.65], [-4.65, -2.684, 9.684], [-1.559, -0.9, 10.037], [-3.099, 1.773, 10.326], [-0.011, 1.81, 10.325], [-3.031, 1.873, 12.996], [-4.539, -0.887, 12.993], [-1.452, 4.531, 14.64], [-3.788, 0.488, 15.305], [-1.446, 1.842, 15.346], [-3.781, 3.181, 16.195], [-2.25, 0.492, 17.694], [-0.664, 3.172, 17.698], [-3.786, 3.178, 19.227], [-1.457, 4.522, 20.021], [-3.788, 0.488, 20.114], [-1.458, 1.832, 20.821], [-4.579, 1.829, 22.415], [-3.002, -0.855, 22.414], [-1.463, 1.832, 24.015], [-3.793, 3.176, 24.716], [-1.461, 4.521, 24.809], [-3.792, 0.488, 25.594], [-2.257, 3.174, 27.13], [-0.667, 0.484, 27.134]]}}], "run_times": ["structure search with the learned potential PET-MAD (80 atoms): 306 s on 16 vCPUs (Intel Xeon).", "r²SCAN relaxation in our DFT code (80 atoms): 220 s on 16 vCPUs (Intel Xeon).", "r²SCAN single point in our DFT code (80 atoms): 229 s on 16 vCPUs (AMD EPYC)."]}